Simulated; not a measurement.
{"formula": "Yb2CoRhO6", "space_group": "C2/m", "property": "magnetic ground state among collinear orders", "method": {"name": "r²SCAN+U (U = 2.3 eV on Co)", "program": "dft", "known_error": "On oxides and halides with a U in our tests, it told rightly whether a magnet has a net moment or is an antiferromagnet in 158 of 184, missed measured ordered moments by 0.3 μB on average, and gave an order to 10 of 11 that really have none."}, "notes": ["The moments are spins alone, and a site's is that within a sphere whose radius is about 0.4 of its atom's shortest bond.", "A label such as O2 counts that element's sites, in the structure's order.", "r²SCAN binds trivalent Yb too weakly, by about 0.6 eV for each Yb atom beyond its usual error, and divalent YbCl₂ by 0.4, in our tests against measurement. It also puts Yb's filled 4f levels too high, which narrows the gap of a compound of divalent Yb or closes it.", "Beside the open 4f shell of trivalent Ce, Eu or Yb, the gap in r²SCAN+U usually opens at the 4f levels, and was 4 to 8 times too narrow in our tests on five oxides."], "caution": "Some of these results are doubtful; see the notes after them.", "structure": {"cell": {"a": 9.208, "b": 5.219, "c": 5.392, "beta": 123.81}, "sites": [["Yb", "4i", 0.2515, 0, 0.775], ["Co", "2a", 0, 0, 0], ["Rh", "2d", 0, 0.5, 0.5], ["O", "4i", 0.241, 0, 0.3562], ["O", "8j", 0.0701, 0.2476, 0.8298]], "relaxed_in": "r²SCAN+U (U = 2.3 eV on Co)", "starting_structure": "a calculated one from the Alexandria database"}, "values": {"magnetic_order": "antiferromagnetic", "net_moment_μB_per_formula_unit": 0.0, "site_moments_μB": {"Yb": [0.84, -0.84], "O2": 0.0}}, "ground_state": {"method": "r²SCAN+U", "program": "dft", "energy_above_hull_meV_per_atom": 106}, "notes_on_the_results": {"notes": ["By their coarse meshes of k-points, the list's energies can be several meV off.", "Spins are opposed in half of the Yb–Yb pairs at 3.57 Å and in none at 3.80 Å. The spins form (010) layers 2.6 Å apart, two up and two down. The pairs that O bridges at over 140° are Yb–O–Yb at 5.22 Å (148°), all opposed.", "This is the lowest state found from 20 collinear starts. The list's distances and energies, per Yb, are from rougher runs with fewer k-points, on the structure relaxed from parallel spins. The order that ends lowest has half of Yb–Yb at 3.57 Å and none at 3.80 Å opposed. With the two compared states relaxed and with the full k-points, this state lies 4.7 meV per Yb below parallel spins. The list leaves out further states, from +195 up.", "Its bands and formation energy have no values with spin–orbit coupling, since the further runs for that didn't find the crystal's gap again, even without the coupling.", "The sizes of their spin moments in μB with the coupling, and in brackets without it, are: Yb 0.77 (0.84)."]}}